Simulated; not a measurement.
{"formula": "Rb2NbCl4F2", "space_group": "C2/m", "property": "altermagnetism and spin splitting", "method": {"name": "r²SCAN+rVV10", "program": "dft", "known_error": "Its classing of a given order agreed with a second analysis for all 137 antiferromagnets in our tests, so it is as sure as the calculated order and structure."}, "notes": ["In the calculated order, spins are opposed in half of the Nb–Nb pairs at 6.74 Å and in all at 7.13 Å. The real crystal's pattern can be another.", "The remaining notes are on the crystal's structure and ground state.", "Without a U, the gap in r²SCAN+rVV10 of a compound with moments on an open d shell can be several times too narrow.", "r²SCAN+rVV10 can choose the wrong magnetic order, or give one to a crystal that really has none."], "structure": {"cell": {"a": 8.945, "b": 10.079, "c": 6.751, "beta": 131.69}, "sites": [["Rb", "4g", 0, 0.2819, 0], ["Nb", "2c", 0, 0, 0.5], ["Cl", "4h", 0, 0.2439, 0.5], ["Cl", "4i", 0.1932, 0, 0.9791], ["F", "4i", 0.2502, 0, 0.5831]], "relaxed_in": "r²SCAN+rVV10", "starting_structure": "a calculated one, made by putting other elements into a structure from the Materials Project or the Crystallography Open Database and relaxing it with the learned potential PET-OMat"}, "values": {"is_altermagnet": false, "largest_spin_moment_within_a_sphere_μB": 0.41}, "ground_state": {"method": "r²SCAN+rVV10", "program": "dft", "energy_above_hull_meV_per_atom": 0, "magnetic_order": "antiferromagnetic"}, "notes_on_the_results": {"notes": ["It isn't an altermagnet, since a translation takes one spin's atoms to the other's, which makes the two spins' bands the same at every k-point. None of the orders that were searched is one."]}}